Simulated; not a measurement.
{"formula": "Tl2HgUCl6", "space_group": "P1", "property": "magnetic ordering temperature, exchange couplings and magnons", "method": {"name": "r²SCAN+U (U = 1 eV on uranium) fit to collinear orders' energies, with a classical Monte Carlo", "program": "The DFT code and UppASD 6.0.2", "known_error": "Our tests had too few crystals with such spins to give its error."}, "notes": ["These values belong to the calculated collinear order, which may well not be the real one, and another order would have others.", "The couplings are from the energies of collinear orders, with the relaxed crystal held. 18 runs were made, in cells of up to 40 atoms. The k-meshes have 8 to 18 points.", "The Curie–Weiss temperature is much rougher than an ordering temperature, and can have the wrong sign where couplings compete.", "With the same couplings, quantum spins S would have mean-field and Curie–Weiss temperatures (S + 1)/S times as large as these classical ones.", "With a U the couplings and magnons may still be too strong. Classical spins order too low, which can hide that in the temperature.", "The remaining notes are on the crystal's structure and ground state.", "The ground state's moments on uranium are the spins alone, without the orbital moments that spin–orbit coupling brings. The real moments on uranium, and their order, may be quite different, or they may vanish.", "An order of f orbitals can distort a crystal far more here than it really does.", "In our tests on UO₂, CeO₂ and CeF₃, the gap in r²SCAN+U was about 1 to 3 eV too narrow (against the measured gaps in Chen and Kaltsoyannis, J. Phys. Chem. C 126, 11426, 2022; Lukens et al., Chemical Science, 2023; and Itoh et al., Journal of Luminescence, 2009).", "With spin–orbit coupling a gap in r²SCAN+U is usually too narrow, so it needn't be nearer the real one than the gap without.", "r²SCAN+U can choose the wrong magnetic order, or give one to a crystal that really has none."], "caution": "The crystal's structure or ground state is in some doubt; see the notes after the results.", "structure": {"cell": {"a": 7.297, "b": 7.462, "c": 8.415, "alpha": 67.25, "beta": 67.31, "gamma": 68.4}, "sites": [["Tl", "1a", 0, 0, 0], ["Tl", "1a", 0.4014, 0.4424, 0.5947], ["Hg", "1a", 0.155, 0.1486, 0.5293], ["U", "1a", 0.6363, 0.6237, 0.0425], ["Cl", "1a", 0.0224, 0.6496, 0.8674], ["Cl", "1a", 0.2489, 0.6192, 0.2315], ["Cl", "1a", 0.4995, 0.9697, 0.8246], ["Cl", "1a", 0.6268, 0.8039, 0.2601], ["Cl", "1a", 0.6657, 0.4213, 0.8351], ["Cl", "1a", 0.7586, 0.2801, 0.2729]], "relaxed_in": "r²SCAN+U (U = 1 eV on uranium)", "starting_structure": "a calculated one from the Alexandria database"}, "values": {"curie_temperature_K": null}, "ground_state": {"method": "r²SCAN+U", "program": "dft", "energy_above_hull_meV_per_atom": 54, "magnetic_order": "ferromagnetic", "kind_of_order_is_decided_in_this_method": false}, "notes_on_the_results": {"notes": ["Because of the f moments of U, none of the figures below is given as a value.", "They are fitted to E = −Σ J e·e over pairs of unit vectors, so a positive J favours parallel spins. There are 6 couplings, out to 8.8 Å, which take in those of longer bonds. Of the couplings, 2 are too small to tell from none, and taken as none. The fit misses the energies by 0.00 meV per spin, where those energies span 0.06 meV per spin. The spins are U 2.0 μB, by the orders' net moments. Spin–orbit coupling is left out, and the functional describes the f moments of U badly, so what follows may be far from the truth.", "The chief couplings in meV, each with the first atom's number of such neighbours: U–U 0.00 (2 at 7.30 Å), +0.02 (2 at 7.46 Å), +0.01 (2 at 8.30 Å), 0.00 (2 at 8.42 Å).", "All of one atom's couplings add up to: U +0.06 meV.", "In the model this order is stable against every small turn, so no spiral, canting or other order lies lower.", "In a classical Monte Carlo (UppASD) it orders at 0.16 K, against 0.24 K in mean field. The Curie–Weiss temperature is +0.24 K for these classical spins.", "Magnons, by UppASD's linear spin-wave theory without anisotropy: their band is 0.11 meV wide, and the stiffness D of ħω = Dq² is 0.45 meV Å², the geometric mean of three principal values that run from 0.16 to 1.2. That is an exchange stiffness A of 0.00 pJ/m.", "The remaining notes are on the crystal's structure and ground state.", "The crystal's relaxation moved far from the starting structure.", "The crystal's relaxation began in space group R3 with 10 atoms in the primitive cell, and didn't keep that symmetry.", "The magnetic order is undecided, since the lowest states are too close to rank with confidence. The spins lie 7.3 Å or more apart and hardly couple, so they would be paramagnetic at all but the lowest temperatures."]}, "run_times": {"this_property": ["r²SCAN+U single point, 18 runs (spin-polarised): from 68 s (20 atoms, 12 k-points) to 9.7 min (40 atoms, 8 k-points) on 16 vCPUs (Intel Xeon), summing to 56 min.", "UppASD, classical Heisenberg Monte Carlo temperature scan with the model's ground state and spin waves (1 spin and 4 couplings per cell, supercells of some thousands of spins): 13 s on 16 vCPUs (Intel Xeon).", "Together these used 15 vCPU-hours."]}}